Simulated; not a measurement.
{"formula": "BiRhS", "space_group": "P2_13", "property": "electronic permittivity and Born charges", "method": {"name": "HSE06 perturbation theory, with the ions held, on the structure from r²SCAN", "program": "dft", "known_error": "In our tests of HSE06 on 19 crystals without moments, the electronic permittivity was typically 2% from the measured one, and at worst 35% too low."}, "notes": ["The structure's stability wasn't tested in HSE06.", "The remaining notes are on the crystal's structure and ground state.", "The ground state's two gaps alone don't show whether spin–orbit coupling has inverted the bands.", "Without spin–orbit coupling, the gap in r²SCAN of a compound of Pb, Bi or Po can be far wider than the real one, as it is in PbTe and Bi₂Te₃.", "With spin–orbit coupling a gap in r²SCAN is usually too narrow, unless the bands are inverted, so it needn't be nearer the real one than the gap without."], "caution": "Some of these results are doubtful; see the notes after them.", "values": {"electronic_permittivity": null, "refractive_index": null, "principal_refractive_indices": null, "birefringence": null, "reflectance_below_the_gap": null, "electronic_polarisability_Å3_per_formula_unit": null, "electronic_permittivity_tensor": null, "born_charges_e": null}, "structure": {"cell": {"a": 6.183}, "sites": [["Bi", "4a", 0.3723, 0.3723, 0.3723], ["Rh", "4a", 0.0205, 0.0205, 0.0205], ["S", "4a", 0.6185, 0.6185, 0.6185]], "relaxed_in": "r²SCAN", "starting_structure": "a calculated one from the Materials Project"}, "ground_state": {"method": "r²SCAN", "program": "dft", "energy_above_hull_meV_per_atom": 0, "magnetic_order": "none"}, "notes_on_the_results": {"notes": ["The numbers that follow are only as calculated, and are too unsure to count as results. The response to a field didn't converge with the k-points of our usual mesh, and no finer one was run.", "Electronic permittivity ε∞, with the ions held: 19.14. Well below the gap and above the vibrations, the mean gives a refractive index of 4.375.", "Born charges in e, as means over directions: Bi +3.75 (principal values +3.34, +3.34 and +4.55), Rh −2.81 (principal values −4.88, −1.78 and −1.78), S −0.93 (principal values −1.38, −1.38 and −0.04).", "Where the gap without exact exchange is narrow or closed, as it is here, HSE06's electronic permittivity can be far off.", "Spin–orbit coupling may invert the bands, and these values, which leave it out, could then be far off."]}, "run_times": {"this_property": ["HSE06 single point (12 atoms, 32 k-points): 15 s on 16 vCPUs (AMD EPYC).", "HSE06 DFPT permittivity and Born charges with their ground state (12 atoms, 32 k-points): 4.1 min on 16 vCPUs (AMD EPYC).", "Together these used 70 vCPU-minutes."]}}